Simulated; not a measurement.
{"formula": "ThCr2Si2", "space_group": "I4/mmm", "property": "magnetic moments under pressure", "method": {"name": "r²SCAN, from cells of slightly less and more volume with the shape and atoms relaxed, at 0 K", "program": "dft", "known_error": "In our tests of r²SCAN on three strongly magnetic metals, the net moment's fall with pressure was within 12% of the measured one in two of them, but three times too small in YFe₂, and in 29 crystals whose d ln m/d ln V was 1 or more, another meta-GGA found no magnetic order in half, and typically differed by a factor of two in the rest."}, "notes": ["r²SCAN can give V, Cr or Mn moments that are too large, or that the real metal lacks, and may then make it far too soft. In one test, on ten metals in which a third or more of the atoms were of those elements and had at least 1 μB, three bulk moduli were 24 to 43% below the measured ones, and the rest within 18%.", "The values leave out spin–orbit coupling.", "The remaining notes are on the crystal's structure and ground state.", "r²SCAN can give a metal moments that are too large, or that the real one lacks, and can choose the wrong order.", "r²SCAN's large moments on Cr made several metals' volumes over 5% too large in our tests."], "structure": {"cell": {"a": 4.141, "c": 10.472}, "sites": [["Th", "2a", 0, 0, 0], ["Cr", "4d", 0, 0.5, 0.25], ["Si", "4e", 0, 0, 0.3845]], "relaxed_in": "r²SCAN", "starting_structure": "a calculated one from the Materials Project"}, "values": {"log_moment_slope_with_log_volume": 0.82, "hydrostatic_bulk_modulus_GPa": 116}, "ground_state": {"method": "r²SCAN", "program": "dft", "energy_above_hull_meV_per_atom": 0, "magnetic_order": "antiferromagnetic"}, "notes_on_the_results": {"notes": ["With 2% less and more volume (steps of 0.02 in ln V), and the shape and atoms relaxed, in the same magnetic order, the pressure changes by +2.42 and −2.23 GPa, which is a bulk modulus of 116 GPa. Each 1% of volume changes a by 0.32% and c by 0.35%.", "The integral of the spin density's size, which is 1.54 μB per atom, changes by −1.68% when squeezed and by +1.62% when stretched, so d ln m/d ln V is 0.82."]}, "run_times": {"this_property": ["r²SCAN relaxation in a fixed cell, 5 runs (5 atoms, 972 k-points, spin-polarised): from 14 s (1 step) to 18 s (3 steps) on 16 vCPUs (AMD EPYC), summing to 79 s."]}}